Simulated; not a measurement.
{"formula": "SrSeO4", "space_group": "P2_1/c", "property": "an insulator's quasiparticle gap, as photoemission measures it", "method": {"name": "G₀W₀, starting from the crystal as relaxed in r²SCAN", "program": "dft", "settings": {"start": "r²SCAN"}, "as_run": ["G₀W₀ from r²SCAN, by the DFT code, on the structure that r²SCAN relaxed in the DFT code, with the screening's full dependence on frequency and without spin–orbit coupling or phonons."], "by_quantity": ["band gap, least direct gap: G₀W₀ from r²SCAN"], "in_general": "One step of many-body perturbation theory corrects a starting functional's band edges for screened exchange and correlation. Excitons, phonons and spin–orbit coupling, which usually lower absorption edges, are left out. Started from r²SCAN it averaged 0.1 eV above 24 simple solids' measured gaps, and started from HSE06 0.3, scattering by 0.2. From r²SCAN, shallow filled d levels left gaps too narrow, by 1.4 eV in CuCl and 0.5 in ZnO, probably partly because our basis is incomplete. The DFT code calculates the quasiparticle levels. Our own scripts extrapolate them in plane waves and k-points, interpolate the corrections onto the crystal's denser bands, and for heavy atoms may estimate spin–orbit coupling from its effect in r²SCAN."}, "notes": ["G₀W₀ from r²SCAN, by the DFT code, on the structure that r²SCAN relaxed in the DFT code, with the screening's full dependence on frequency and without spin–orbit coupling or phonons."], "caution": "Some of these results are doubtful; see the notes after them.", "values": {"band_gap_by_G₀W₀_from_r²SCAN_in_eV": 7.39, "least_direct_gap_by_G₀W₀_from_r²SCAN_in_eV": 7.42, "excess_of_the_least_direct_gap_over_the_band_gap_by_G₀W₀_from_r²SCAN_in_eV": 0.03}, "structure": {"cell": {"a": 6.871, "b": 7.355, "c": 8.665, "beta": 127.03}, "sites": [["Sr", "4e", 0.1787, 0.1567, 0.2795], ["Se", "4e", 0.3085, 0.665, 0.1935], ["O", "4e", 0.1165, 0.6621, 0.6148], ["O", "4e", 0.1913, 0.5047, 0.2469], ["O", "4e", 0.3287, 0.6099, 0.0194], ["O", "4e", 0.4108, 0.2152, 0.1241]], "relaxed_in": "r²SCAN", "starting_structure": "a measured one from the Crystallography Open Database"}, "notes_on_the_results": {"notes": ["Band gap by G₀W₀: 7.39 eV, indirect, from the zone-boundary point k = (0.5, 0, 0) to Γ. The least direct gap is 7.42 eV, at Γ. Other k-points, in another valley or along a flat band, lie so near an edge in energy that whether the gap is direct is too close to tell. Taken at face value, the valence band is 0.03 eV lower at Γ than at the zone-boundary point k = (0.5, 0, 0). Here k is in the reciprocal axes of the conventional cell.", "In r²SCAN, G₀W₀'s two edge states lie 4.67 eV apart. With bare exact exchange in place of r²SCAN's exchange and correlation they would lie 15.1 eV apart, so screening takes back 7.7 eV. The quasiparticles' weights Z are 0.79 at the top and 0.84 at the bottom.", "Convergence: 20 k-points, with the screening and the empty bands cut off at 100 eV, give an unconverged 7.19 eV. Extrapolating the mesh, from 8 and 20 points, changes that by −0.01 eV. Extrapolating the basis, by runs with harder PAW files and cutoffs of up to 260 eV on a coarser mesh, and by a remainder that is fitted to higher cutoffs in small cells, changes it by +0.22 eV. An edge lies between the mesh's points, where the correction is interpolated. The numerical error is about ±0.07 eV, mostly from the basis.", "Spin–orbit coupling changes r²SCAN's gap by under 0.02 eV."], "on_the_method": {"caveats": ["An edge lies between the mesh's points, where the correction is interpolated. The numerical error is about ±0.07 eV, mostly from the basis."], "uncertainty_of_the_calculation": {"band gap": "0.07 eV"}}}, "run_times": {"this_calculation": ["G₀W₀@r²SCAN quasiparticle energies with their ground state, 4 runs (24 atoms): from 14 s (2 k-points, 894 bands, 100 eV screening cutoff) to 70 s (2×2×2 k-mesh, 894 bands, 100 eV screening cutoff) on 4 vCPUs (AMD EPYC), summing to 3.0 min.", "G₀W₀@r²SCAN quasiparticle energies with their ground state, 2 runs (24 atoms): 35 s (20 k-points, 894 bands, 100 eV screening cutoff) and 1.9 min (2 k-points, 3,428 bands, 260 eV screening cutoff) on 16 vCPUs.", "r²SCAN single point with band energies (24 atoms, 36 k-points, bands at 5 k-points): 12 s on 4 vCPUs (AMD EPYC).", "r²SCAN+SOC single point with band energies (24 atoms, 36 k-points, with a search for the band edges over many further k-points): 43 s on 16 vCPUs (Intel Xeon).", "Together these used 64 vCPU-minutes."]}}